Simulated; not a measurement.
{"subject": "A step of wet etching: the Si–Ge bond of SiH₂(GeH₃)–GeH₃, attacked in water by H₂O₂ with HCl, as an oxidant, with 3 further water molecules", "context": "The cluster is a free molecule that stands for one site of SiGe, with no lattice to hold it. The etchant is met in the SC-2 clean. Clusters and etchants are crossed systematically, so this needn't be a workable etch, and one step's rate isn't a film's etch rate.", "cluster_smiles": "[GeH3][SiH2:1][GeH3:2]", "etchant_smiles": "[OH:3][OH:4].Cl", "numbered_atoms": "1 is the centre, 2 leaves it, and 3 or an atom like it attacks, and parts from 4. Protons on N, O, S and halogens are free to move, so the names are of the starting forms.", "total_charge": 0, "method": {"search": "A learned potential (OrbMol-v2), with a correction for the solvent that we fitted to DFT, searched at random for the complexes, intermediates and saddles, with protons passing directly or by way of the other molecules. It kept only paths on which the named etchant breaks the named bond, though a water may bind the centre too, and which leave the cluster's other bonds whole. So an attack by another of the molecules, on another bond or on a capping group may be faster. Most of that search ran on a quicker network that we taught to copy the potential, which then refined the lowest. A further search sought only a 1,2-shift, in which the oxidant's O binds one end of the bond, and the other end moves on to it as the oxidant splits. All structures are closed shells, so no path by way of radicals, or of the solid's own electrons and holes, was searched.", "structures_and_vibrations": "B3LYP-D4 in PySCF, in a C-PCM continuum of water with SMD's radii (but at least 2 Å for metals), then converged the lowest candidates, followed each saddle downhill to both its ends by relaxations in short steps, and gave the vibrations, by differences of its forces. Its basis is def2-SVP on H to F, and def2-TZVP on heavier atoms without the main groups' f functions, with diffuse functions on N, chalcogens and halogens. Every structure, vibration and energy here is from DFT or beyond. ", "energies": "Final energies are single points by PySCF, in the def2-TZVPD basis with density fitting, in SMD's continuum of water at 25 °C, with SMD18's radii for Br and I and at least 2 Å for each metal. Elements past Kr have def2's scalar-relativistic core potentials, and there is no other relativity, no spin–orbit coupling and no counterpoise correction. The second continuum is C-PCM, with 1.2 times the van der Waals radii (1.32 Å for H, and at least 2.4 Å for metals) and no surface tensions. The values in a vacuum are on the same structures. There most ions with two or more negative charges don't bind their last electrons, which only the basis holds in. CCSD(T) is a composite estimate of its basis limit in a vacuum, with ωB97M-V's solvation energy added: Hartree–Fock in quadruple zeta, MP2's correlation extrapolated from triple and quadruple zeta (both by PySCF), and Psi4's DLPNO-CCSD(T) less its local MP2 in triple zeta, with its normal cut-offs, but for a tight one on pairs and looser ones on triples. The bases are jun-cc-pV(n+d)Z for H, B to F and Al to Cl, cc-pwCVnZ for the d block, and aug-cc-pwCVnZ less its highest diffuse shell for the heavier p block, with core potentials from Cu on. The d block's outer cores and the heavier p block's d shells are correlated, and other cores are frozen. On 14 small reactions of ours, the local approximation was 0.014 eV (0.6% of their mean size) from canonical CCSD(T) on average, and at most 0.04 eV (3%), and bound every complex a little too weakly.", "charges_and_bond_orders": "Charges, Wiberg's bond orders (both in intrinsic atomic orbitals) and frontier levels are ωB97M-V's in SMD. Atoms are numbered by their lines in that point's own structure, and angles are in degrees.", "free_energies": "A free energy adds to each method's energy the zero-point and thermal terms of a rigid rotor and harmonic oscillator, with Grimme's free-rotor entropy for soft modes, at 1 mol/L. Each state is the lowest arrangement that was found for it, with no symmetry number or entropy of conformers, so values are for one bond. Changes of conformer and of hydrogen bonds, the moves of protons away from an intermediate's centre or within the reactants' and products' complexes, and a metal's uptake of water are all taken to be fast.", "barriers_and_rates": "The barrier is the largest rise in free energy along the path, from the separate reactants, their complex, or any intermediate that is reached before that rise's top. B3LYP-D4, with estimated thermal terms, judges which minima off the path are so reached. But where such a minimum seemed deep enough to raise the barrier, and its way in lay within about 30 kJ/mol of that top, ωB97M-V at 25 °C settles it for all methods. Every method's barrier is along the path that is lowest by ωB97M-V, which needn't be its own lowest. Rates are Eyring's, with no tunnelling or recrossing. The continuum is that of pure water at 25 °C at every temperature, which is a rough stand-in for a hot or concentrated bath, and its own entropy is counted in the energy. Bringing molecules together costs a gas's entropy here, so a barrier from the separate reactants probably grows too fast with temperature, by roughly 15 kJ/mol in 100 K, and these rates give no reliable activation energy."}, "known_errors": "These calculations missed their check against measurements, in every method. On 31 measured rates of molecules in water, ωB97M-V's barriers are 13 kJ/mol (17%) off on average, which is over a hundredfold in rate. It orders 49 of 53 clearly different pairs of molecules' rates rightly, but its differences are about as far off as the measured ones are large. Against 19 etch rates of Si, Ge and their compounds, each taken as one site's barrier, it's 27 kJ/mol (30%) off, and orders only 16 of 21 clear pairs rightly, so it doesn't predict selectivities. Its 22 activation energies are 30 kJ/mol (51%) too low on average. No molecule tested an oxidation, fluoride's attack on Si, or any bond of Si or Ge but Si–O, and nothing tested HfO₂, ZrO₂, a low-k film or any III–V compound but AlN. For bonds of Ge, ωB97M-V rightly makes SiGe slower than Si in TMAH, but with a barrier 40 kJ/mol (46%) too high. That of Ge in H₂O₂ is 57 (83%) too high, which wrongly makes it slower than Si there, though it really etches far faster. In our oxidations by peroxides, ωB97M-V is on average 14 kJ/mol (about 12% of the barrier) above CCSD(T) at 100 highest saddles whose O–O is over 1.7 Å, by up to 49, but on average level with it at 292 shorter ones. So a barrier with a long O–O is probably too high, and its choice between two mechanisms with unlike O–O lengths is unreliable. The products' complex is the lowest oxidised form that was found, which may lie further steps beyond the last saddle. In our own tests, three new searches in place of the one, with an earlier and less thorough way of following them up, moved 102 barriers by 4 kJ/mol (6%) on average, 13 of them by over 10, and by at most 26. Converging and vibrating the structures again in a triple-zeta basis on every atom moved 21 smaller cases' barriers by 1.2 kJ/mol (1.4%) on average, and by at most 4. The forces leave out the grid's response. Adding it, on a finer grid, moved 34 structures' free energies by 0.3 kJ/mol on average (0.4% of a typical barrier), and by at most 3.", "separate_reactants": {"about": "The zero of every level is the cluster alone at 1 mol/L, and the etchant together with its waters at 1 mol/L, each in the continuum. That leaves out the coming together of Cl⁻, H₃O⁺ and H₂O₂ from a dilute bath, whose free energy is +42 kJ/mol by ωB97M-V at 1 mol/L, from three waters round each.", "cluster": {"centre": "Si2", "centre's_charge": 0.28, "centre's_neighbours": [{"atoms": "Si2–Ge3", "group": "GeH₃, which leaves", "length_ang": 2.39, "bond_order": 1.0, "charge": 0.23}, {"atoms": "Si2–Ge1", "group": "GeH₃", "length_ang": 2.391, "bond_order": 1.0, "charge": 0.23, "angle_from_the_leaving_atom": 111}, {"atoms": "Si2–H7", "group": "H", "length_ang": 1.488, "bond_order": 0.96, "charge": -0.12, "angle_from_the_leaving_atom": 110}, {"atoms": "Si2–H8", "group": "H", "length_ang": 1.488, "bond_order": 0.96, "charge": -0.12, "angle_from_the_leaving_atom": 109}], "highest_filled_eV": -9.557, "lowest_empty_eV": 1.316}, "etchant_with_its_waters": {"molecules": "H₂O₂ + Cl⁻ + H₃O⁺ + 2 H₂O", "highest_filled_eV": -9.955}}, "mechanism": "oxidation in one step", "lowest_path_found": [{"point": "the reactants' complex", "molecules": "Ge₂SiH₈ + H₂O₂ + Cl⁻ + H₃O⁺ + 2 H₂O", "free_energy_at_25_C_kJ_per_mol": {"ωB97M-V": 32.1, "PBE0-D3(BJ)": 29.1, "r²SCAN-D4": 33.6, "LC-ωPBE-D3(BJ)": 29.2, "ωB97M-V in C-PCM": 51.9}, "energy_without_thermal_terms_by_ωB97M-V_kJ_per_mol": -21.7, "centre": "Si2", "centre's_charge": 0.28, "centre's_neighbours": [{"atoms": "Si2–Ge3", "group": "GeH₃, which leaves", "length_ang": 2.391, "bond_order": 1.0, "charge": 0.23}, {"atoms": "Si2–Ge1", "group": "GeH₃", "length_ang": 2.391, "bond_order": 1.0, "charge": 0.23, "angle_from_the_leaving_atom": 113}, {"atoms": "Si2–H13", "group": "H", "length_ang": 1.488, "bond_order": 0.96, "charge": -0.12, "angle_from_the_leaving_atom": 109}, {"atoms": "Si2–H14", "group": "H", "length_ang": 1.489, "bond_order": 0.96, "charge": -0.11, "angle_from_the_leaving_atom": 109}]}, {"point": "saddle 1", "what": "Between the two ends of its descents, Si2–O5 forms, Ge3–O5 forms, Si2–Ge3 breaks, O4–O5 breaks and H19 moves from O5 to O7.", "unstable_mode_per_cm": "604i", "that_mode_mostly_changes": ["O4–O5", "Si2–O5", "Ge3–O5"], "free_energy_at_25_C_kJ_per_mol": {"ωB97M-V": 139.5, "PBE0-D3(BJ)": 121.9, "r²SCAN-D4": 86.1, "LC-ωPBE-D3(BJ)": 162.2, "ωB97M-V in C-PCM": 140.0}, "energy_without_thermal_terms_by_ωB97M-V_kJ_per_mol": 95.5, "centre": "Si2", "centre's_charge": 0.43, "centre's_neighbours": [{"atoms": "Si2–Ge3", "group": "GeH₃, which leaves", "length_ang": 2.495, "bond_order": 0.79, "charge": 0.28}, {"atoms": "Si2–Ge1", "group": "GeH₃", "length_ang": 2.434, "bond_order": 0.9, "charge": 0.18, "angle_from_the_leaving_atom": 94}, {"atoms": "Si2–O5", "group": "OH(O)", "length_ang": 2.165, "bond_order": 0.25, "charge": -0.38, "hydrogen_bonds_accepted": 0, "angle_from_the_leaving_atom": 69}, {"atoms": "Si2–H13", "group": "H", "length_ang": 1.481, "bond_order": 0.94, "charge": -0.13, "angle_from_the_leaving_atom": 116}, {"atoms": "Si2–H14", "group": "H", "length_ang": 1.482, "bond_order": 0.94, "charge": -0.13, "angle_from_the_leaving_atom": 122}], "other_changing_bonds": [{"atoms": "Ge3–O5", "length_ang": 2.649, "bond_order": 0.15}, {"atoms": "O4–O5", "length_ang": 1.675, "bond_order": 0.74}, {"atoms": "O5–H19", "length_ang": 1.04, "bond_order": 0.64}, {"atoms": "O7–H19", "length_ang": 1.538, "bond_order": 0.19}]}, {"point": "the products' complex", "molecules": "Ge₂SiH₈O + H₃O⁺ + Cl⁻ + 3 H₂O", "free_energy_at_25_C_kJ_per_mol": {"ωB97M-V": -401.5, "PBE0-D3(BJ)": -384.5, "r²SCAN-D4": -390.9, "LC-ωPBE-D3(BJ)": -398.7, "ωB97M-V in C-PCM": -395.5}, "energy_without_thermal_terms_by_ωB97M-V_kJ_per_mol": -454.3, "centre": "Si2", "centre's_charge": 0.88, "centre's_neighbours": [{"atoms": "Si2–Ge3", "group": "GeH₃(O), which leaves", "length_ang": 3.177, "bond_order": 0, "charge": 0.82}, {"atoms": "Si2–Ge1", "group": "GeH₃", "length_ang": 2.393, "bond_order": 0.96, "charge": 0.18}, {"atoms": "Si2–O4", "group": "O(Ge)", "length_ang": 1.665, "bond_order": 0.73, "charge": -0.94, "hydrogen_bonds_accepted": 1}, {"atoms": "Si2–H13", "group": "H", "length_ang": 1.487, "bond_order": 0.92, "charge": -0.16}, {"atoms": "Si2–H14", "group": "H", "length_ang": 1.484, "bond_order": 0.93, "charge": -0.15}]}], "barrier": {"at_25_C_kJ_per_mol": {"ωB97M-V": 139.5, "PBE0-D3(BJ)": 121.9, "r²SCAN-D4": 86.1, "LC-ωPBE-D3(BJ)": 162.2, "ωB97M-V in C-PCM": 140.0}, "range_over_the_methods_kJ_per_mol": 76.1, "that_range_as_percent_of_ωB97M-V's_barrier": 55, "by_ωB97M-V_it_runs": "from the separate reactants to saddle 1", "its_parts_by_ωB97M-V_kJ_per_mol": {"energy_in_a_vacuum": 76.5, "the_continuum": 19.0, "zero_point_energy": -4.4, "thermal_enthalpy": 2.6, "minus_T_times_entropy": 45.8}, "the_same_rise_by_the_structures'_B3LYP-D4_kJ_per_mol": 118.6}, "rates": [{"celsius": 25, "barrier_by_ωB97M-V_kJ_per_mol": 139.5, "log10_of_the_rate_per_second_with_1_mol_per_L_of_etchant_with_its_parts_together": {"ωB97M-V": -11.6, "PBE0-D3(BJ)": -8.6, "r²SCAN-D4": -2.3, "LC-ωPBE-D3(BJ)": -15.6, "ωB97M-V in C-PCM": -11.7}}, {"celsius": 80, "barrier_by_ωB97M-V_kJ_per_mol": 148.5, "log10_of_the_rate_per_second_with_1_mol_per_L_of_etchant_with_its_parts_together": {"ωB97M-V": -9.1, "PBE0-D3(BJ)": -6.5, "r²SCAN-D4": -1.2, "LC-ωPBE-D3(BJ)": -12.5, "ωB97M-V in C-PCM": -9.2}}], "net_reaction": {"about": "That bond's reaction with the neutral reagent, between separate molecules in the continuum with no explicit water, each at 1 mol/L but for water, which is pure. The path's own products may differ from these, as by taking up water. Against eight measured equilibria, ωB97M-V's net reactions are 28 kJ/mol (109%) too favourable for the four in which HF replaces a borate's OH, and 6 (47%) off on average for the rest.", "smiles": "OO + [GeH3][SiH2][GeH3] >> O + [GeH3][O][SiH2][GeH3]", "free_energy_at_25_C_kJ_per_mol": {"ωB97M-V": -418.2, "PBE0-D3(BJ)": -396.6, "r²SCAN-D4": -407.6, "LC-ωPBE-D3(BJ)": -411.7, "CCSD(T)": -424.5, "ωB97M-V in C-PCM": -415.4}, "energy_without_thermal_terms_by_ωB97M-V_kJ_per_mol": -431.8}, "other_saddles_or_held_points": {"about": "These are the structures' own B3LYP-D4 energies, with no thermal terms, above the reactants' complex. None is on the paths above.", "list": [{"between": ["the products' complex", "an adduct"], "is_a_saddle": true, "energy_kJ_per_mol": 110.1, "changing_bonds_ang": ["Si–Ge 2.50", "Si–O 1.81", "Ge–O 2.63", "O–O 1.63", "O–H 1.37", "O–H 1.10"]}]}, "starts_in_the_search": 13691, "series": ["Si–GeH₃, with H or GeH₃ on the centre, in which what changes is the number of GeH₃ groups on the centre", "Si(GeH₃)–GeH₃, with H or OH on the centre, in which what changes is the number of OH groups on the centre", "Si(GeH₃)–GeH₃, with H or F on the centre, in which what changes is the number of F groups on the centre", "MH₂ with two M′H₃ groups, one of which leaves, in which what changes is the elements M and M′", "SiH₂(GeH₃)–GeH₃ with each etchant"], "structures_ang": {"the separate cluster": ["Ge -1.961 -0.333 0.190", "Si 0.163 0.576 0.803", "Ge 1.845 -0.081 -0.761", "H -2.370 0.162 -1.212", "H -1.897 -1.874 0.157", "H -3.062 0.081 1.189", "H 0.534 0.108 2.167", "H 0.075 2.062 0.844", "H 1.973 -1.617 -0.805", "H 3.225 0.506 -0.394", "H 1.476 0.410 -2.177"], "the reactants' complex": ["Ge 1.342 -1.804 2.142", "Si 0.812 -2.832 0.050", "Ge -0.662 -1.499 -1.279", "O -3.511 1.217 -1.100", "O -2.858 2.219 -0.304", "Cl -0.680 3.413 -2.065", "O 0.898 2.239 0.173", "O 2.682 0.642 -0.768", "O -1.011 1.177 1.476", "H 2.203 -0.540 1.947", "H 0.048 -1.392 2.874", "H 2.120 -2.779 3.052", "H 2.063 -3.091 -0.714", "H 0.159 -4.145 0.310", "H -1.926 -1.143 -0.462", "H -0.002 -0.184 -1.729", "H -1.120 -2.269 -2.536", "H 2.976 0.031 -0.071", "H -2.195 2.625 -0.937", "H -2.993 0.410 -0.907", "H 0.179 1.737 0.727", "H 0.409 2.650 -0.618", "H 1.588 1.574 -0.193", "H 2.278 0.073 -1.444", "H -1.766 1.462 0.907", "H -1.031 0.206 1.467"], "saddle 1": ["Ge -3.358 -1.425 -2.291", "Si -1.796 -0.212 -0.872", "Ge -1.380 -2.175 0.612", "O 0.224 1.746 1.225", "O -0.384 0.278 0.694", "Cl 4.140 1.337 0.190", "O 1.838 -0.757 -0.105", "O 1.467 2.599 -0.816", "O 2.231 1.159 2.659", "H -2.633 -2.479 -3.160", "H -4.091 -0.452 -3.248", "H -4.437 -2.171 -1.472", "H -2.619 0.875 -0.295", "H -0.787 0.271 -1.843", "H -1.559 -3.358 -0.364", "H -0.078 -2.375 1.399", "H -2.577 -2.097 1.578", "H 0.683 2.113 0.363", "H 0.521 -0.143 0.401", "H 2.612 -0.148 -0.016", "H 2.419 1.843 3.322", "H 2.057 -1.535 0.431", "H 1.179 2.132 -1.617", "H 2.374 2.251 -0.624", "H 2.951 1.240 1.984", "H 1.005 1.482 1.865"], "the products' complex": ["Ge 1.428 -2.922 -0.361", "Si 2.375 -0.825 -1.017", "Ge 1.693 1.056 1.451", "O 1.572 0.436 -0.284", "O -0.533 1.342 -1.529", "Cl -2.563 1.491 2.459", "O -1.643 3.054 -0.008", "O -1.655 -1.195 1.195", "O -1.931 -0.768 -1.443", "H 2.409 -4.081 -0.636", "H 0.117 -3.211 -1.119", "H 1.110 -2.908 1.149", "H 3.813 -0.771 -0.639", "H 2.251 -0.616 -2.481", "H 0.962 2.397 1.399", "H 1.003 0.005 2.328", "H 3.197 1.174 1.731", "H 0.311 1.042 -1.058", "H -0.990 2.048 -0.923", "H -1.914 -0.341 1.627", "H -1.969 2.575 0.803", "H -2.435 3.439 -0.416", "H -1.873 -0.982 -0.469", "H -0.715 -1.308 1.410", "H -2.873 -0.634 -1.628", "H -1.148 0.504 -1.543"]}, "run_times": ["search by a learned potential (OrbMol-v2) plus a model of solvation, 3 runs (26 atoms): 403 to 682 s each on 32 vCPUs (AMD EPYC, Intel Xeon).", "convergence of saddles, with the descents to their ends, by B3LYP-D4 in C-PCM water, in PySCF, 3 runs (26 atoms): 653 to 1,333 s each on 8 vCPUs (AMD EPYC).", "relaxation of the lowest candidates by B3LYP-D4 in C-PCM water, in PySCF, 4 runs (26 atoms): 176 to 593 s each on 8 vCPUs (AMD EPYC).", "vibrations by B3LYP-D4 in C-PCM water, in PySCF, 4 runs (26 atoms): 971 to 1,314 s each on 16 vCPUs (AMD EPYC, Intel Xeon).", "def2-TZVPD single points in PySCF, in four functionals in SMD water, and in ωB97M-V also in C-PCM and a vacuum, 12 runs (3 to 26 atoms): 18 to 1,193 s each on 4 vCPUs (AMD EPYC, Intel Xeon).", "search by a learned potential (OrbMol-v2) plus a model of solvation, 5 runs (11 to 15 atoms): 15 to 351 s each on 16 vCPUs (AMD EPYC, Intel Xeon).", "relaxation of the lowest candidates by B3LYP-D4 in C-PCM water, in PySCF, 6 runs (3 to 15 atoms): 17 to 277 s each on 4 vCPUs (AMD EPYC, Intel Xeon).", "vibrations by B3LYP-D4 in C-PCM water, in PySCF, 6 runs (3 to 15 atoms): 7 to 371 s each on 4 vCPUs (AMD EPYC, Intel Xeon).", "search by a learned potential (OrbMol-v2) plus a model of solvation, 2 runs (3 to 4 atoms): 10 to 60 s each on 4 vCPUs (AMD EPYC)."]}